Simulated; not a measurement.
{"material": "amorphous Si₃N₄", "defect": "interstitial F", "method": "These results are calculated by density functional theory, in the hybrid HSE06 unless a key names another functional. The film is modelled by 6 periodic cells, with no surface, which were chosen from 32 for a low energy, a wide gap and few dangling bonds. First learned NEP potentials quenched them from the melt at about 20 K/ps and a chosen density, with springs against gas molecules, and the learned PET-MAD-S 1.6 annealed those. r²SCAN then aged each by keeping whichever of over 100 local disturbances lowered it, and r²SCAN+rVV10 relaxed it to zero stress. Plain r²SCAN then relaxed its atoms once more. Each site is a random hollow of a cell. The film only relaxes about the defect, and isn't melted or annealed with it, so an impurity that was there during growth may be bonded otherwise. The search can move the defect by a bond or more, and to another place at each charge. Our plane-wave PAW DFT code relaxed each charge at fixed volume and spin, first in r²SCAN (500 eV) from distorted starts and from the neighbouring charges' structures, and then in HSE06 (450 eV) from the best of those, at Γ. Spin–orbit coupling and zero-point motion are left out. Charged cells have Kumagai and Oba's correction, and vertical levels that of Gake et al., both in our own code, with the film's dielectric constants from perturbation theory in r²SCAN, at Γ in one to three of its cells.", "known_error": "In our tests, mostly on vacancies, H and main-group guests in oxides and nitrides, a site's thermodynamic level in HSE06 moved by 0.05 eV in VASP at the same structures (root mean square), by 0.2 in a cell four times as large, and by 0.2 with 60% more starts, which moved a mean of six sites by 0.1. Most hardly moved, and a few by 1 eV or more. Those starts moved HSE06's vertical levels by 0.4 eV, and formation energies in both HSE06 and r²SCAN by 0.2, apart from two sites in Si₃N₄. Where we compared them, HSE06's gaps of such cells lay from about 1.5 eV under measured ones (SiO₂ and AlN) to about 1 over (Nb₂O₅), so whether a level near an edge is in a real film's gap isn't settled.", "check_against_measurements": "We found no measured level of an identified defect in an amorphous nitride. In HSE06, eleven vertical levels in amorphous oxides were 0.9 eV from measured absorption, photoemission and detrapping energies (root mean square), which misses our bar of 0.6, though an absorption also has the attraction that these leave out. The error in a change was 1.2 eV, against 2.1 for predicting none. HSE06's thermodynamic levels in two silicate glasses failed against redox potentials in melts: under 80% of pairs were in order, and changes were worse than predicting none. A melt compensates each charge and these cells don't, and the errors follow the defect's charge, by about 1 eV for each unit.", "definitions": "A level is the Fermi level at which two relaxed charges are equal in energy, whatever barrier lies between them. A vertical level keeps the atoms of its first charge, and has no attraction between electron and hole. Each method's edges are its own highest filled and lowest empty levels of the same cell with nothing added. They can be tail states, and they and the film's own traps can lie on the miscoordinated atoms that a fast quench leaves. U is the level at which a charge gains an electron less that at which it loses one. It is given only at sites where every carrier is on or beside the defect, so its mean needn't be the difference of the mean levels. A carrier counts as spread if under about half of it lies in a sphere of 15 atoms' volume. So small a cell can't hold a shallow, hydrogen-like state. A state with no unpaired electron is spin-restricted. Each method has its own state of each charge, which is the lowest that it found, except that one with a spread carrier has to be 0.7 eV lower to count, and one with a carrier trapped elsewhere 0.5 eV. Charges that weren't tried can be lower, as the film itself can trap further carriers. A bond is any contact within 0.45 Å of the covalent radii's sum that no third atom bridges at over 80°. Formation energies have the Fermi level at the method's own valence edge, and exchange atoms with F₂ molecules. They leave out what the glass itself gained, where undoing the defect shows a gain. An atom's spin or share is that in its Voronoi cell.", "charges_tried": ["0", "−1"], "site": "2 of 6", "place_angstrom": [6.37, 3.92, 3.83], "the_host_cells_atoms_by_number_of_bonds_in_r2scan": {"N": {"2": 1, "3": 60, "4": 3}, "Si": {"4": 46, "5": 2}}, "structure_before_relaxing_made_from_the_r2scan_host": {"lattice_angstrom": [[10.619, -0.158, -0.106], [-0.158, 10.69, -0.141], [-0.106, -0.141, 10.479]], "positions_angstrom": {"N1": [0.55, 4.46, 7.62], "N2": [4.6, 6.64, 1.6], "N3": [0.06, 0.04, 9.48], "N4": [8.17, 7.61, 5.54], "N5": [5.01, 1.41, 7.91], "N6": [9.99, 6.92, 7.73], "N7": [3.79, 0.19, 2.84], "N8": [1.54, 6.43, 2.78], "N9": [5.34, 2.45, 2.53], "N10": [9.63, 4.79, 9.61], "N11": [8.57, 9.39, 0.23], "N12": [2.85, 2.61, 3.83], "N13": [8.96, 4.4, 1.33], "N14": [6.06, 8.9, 1.23], "N15": [9.39, 5.34, 3.94], "N16": [0.97, 1.73, 7.36], "N17": [8.9, 1.53, 7.37], "N18": [7.3, 2.91, 9.3], "N19": [1.65, 4.62, 5.12], "N20": [2.07, 8.1, 8.61], "N21": [0.48, 9.07, 1.73], "N22": [0.34, 3.34, 2.8], "N23": [2.88, 5.61, 7.9], "N24": [4.03, 3.67, 6.18], "N25": [1.42, 6.94, 6.08], "N26": [4.28, 9.87, 5.14], "N27": [3.47, 9.45, 0.34], "N28": [5.15, 1.53, 4.97], "N29": [1.36, 10.52, 4.1], "N30": [-0.05, 8.21, 4.43], "N31": [8.09, 2.64, 3.16], "N32": [10.11, 2.69, 4.92], "N33": [9.4, 1.93, 0.3], "N34": [3.03, 3.09, 8.62], "N35": [6.72, 2.96, 6.47], "N36": [8.3, 8.12, 2.8], "N37": [1.63, 1.11, 1.49], "N38": [6.93, 7.29, 7.66], "N39": [3.98, 5.3, 3.74], "N40": [2.85, 8.22, 4.15], "N41": [4.43, 7.19, 9.51], "N42": [4.89, 9.41, 8.45], "N43": [5.58, 4.73, 8.1], "N44": [5.77, 7.71, 4.06], "N45": [2.2, 6.57, 0.4], "N46": [4.1, 1.62, 0.25], "N47": [9.72, 0.06, 5.54], "N48": [6.36, 5.55, 5.37], "N49": [7.35, 0.08, 9.34], "N50": [6.81, -0.2, 6.52], "N51": [6.74, 5.3, 2.7], "N52": [0.83, 9.57, 6.78], "N53": [9.88, 0.44, 2.74], "N54": [7.0, 0.95, 1.13], "N55": [2.98, 3.95, 1.55], "N56": [4.83, 7.48, 6.45], "N57": [7.17, 5.92, -0.07], "N58": [9.87, 6.99, 0.83], "N59": [8.34, 4.55, 7.32], "N60": [5.41, 4.22, 0.36], "N61": [8.78, 9.35, 7.65], "N62": [2.68, 0.18, 8.81], "N63": [6.59, 10.54, 3.47], "N64": [0.72, 2.88, 10.04], "Si65": [0.19, 9.79, 5.16], "Si66": [4.62, 8.1, 0.63], "Si67": [0.58, 10.62, 2.52], "Si68": [3.36, 0.32, 1.18], "Si69": [1.91, 2.86, 2.38], "Si70": [5.16, 2.37, 6.41], "Si71": [6.01, 0.01, 8.06], "Si72": [3.22, 4.07, 4.69], "Si73": [8.54, 7.73, 7.23], "Si74": [5.89, 0.03, 5.09], "Si75": [6.84, 1.52, 2.72], "Si76": [4.31, 8.19, 5.04], "Si77": [7.69, 1.59, 10.31], "Si78": [8.51, -0.06, 6.72], "Si79": [5.98, 5.63, 1.19], "Si80": [5.6, 5.83, 3.87], "Si81": [3.21, 9.35, 9.07], "Si82": [0.13, 4.29, 4.31], "Si83": [1.45, 7.29, 4.33], "Si84": [6.7, 8.83, 2.92], "Si85": [3.69, 1.57, 9.02], "Si86": [9.71, 1.98, 3.33], "Si87": [8.93, 9.93, 9.21], "Si88": [9.95, 3.58, 0.15], "Si89": [8.23, 4.39, 2.87], "Si90": [1.65, 5.39, 6.66], "Si91": [4.47, 3.08, 1.15], "Si92": [3.94, 4.32, 7.79], "Si93": [1.3, 3.11, 8.44], "Si94": [10.22, 1.64, 6.21], "Si95": [6.99, 10.07, 0.37], "Si96": [4.25, 1.71, 3.57], "Si97": [9.39, 8.5, 1.46], "Si98": [3.05, 5.73, 2.02], "Si99": [9.09, 7.19, 4.14], "Si100": [6.51, 7.19, 5.89], "Si101": [0.37, 1.46, 0.15], "Si102": [1.14, 0.17, 8.07], "Si103": [8.85, 5.76, 0.32], "Si104": [7.93, 2.86, 7.65], "Si105": [2.77, 6.66, 9.3], "Si106": [0.94, 7.31, 1.36], "Si107": [5.31, 7.75, 8.09], "Si108": [6.71, 4.64, 6.7], "Si109": [2.96, 9.94, 4.0], "Si110": [6.38, 4.36, 9.57], "Si111": [0.9, 7.96, 7.35], "Si112": [9.78, 5.19, 8.0], "F113": [6.37, 3.92, 3.83]}}, "gap_in_hse06_ev": 4.48, "gap_in_r2scan_ev": 3.59, "levels": [{"charges": "0/−1", "above_valence_edge_in_hse06_ev": 0.44, "below_conduction_edge_in_hse06_ev": 4.04, "above_valence_edge_in_r2scan_ev": -0.08, "notes_on_hse06": ["Here the spin changes on the atoms beside the F, and hardly on the F itself."]}], "vertical_levels": [{"from_charge": "0", "to_charge": "−1", "above_valence_edge_in_hse06_ev": 1.97, "below_conduction_edge_in_hse06_ev": 2.51}], "states_in_hse06": [{"charge": "0", "unpaired_electrons": 1, "carriers": "on or beside the defect", "lowest_of_the_charges_tried_at_fermi_levels": "below 0.44 eV", "formation_energy_in_hse06_ev": -0.66, "formation_energy_in_r2scan_ev": -0.99, "bonds_of_the_added_F": "Si at 1.59 Å", "atoms_with_most_spin": [{"atom": "N35", "spin": 0.64, "from_the_added_atom_angstrom": 2.4, "bonds": "Si at 1.71, Si at 1.72, Si at 1.85 Å"}, {"atom": "N43", "spin": 0.25, "from_the_added_atom_angstrom": 4.0, "bonds": "Si at 1.73, Si at 1.74, Si at 1.80 Å"}], "other_minima": [{"uncorrected_energy_over_this_in_hse06_ev": -0.26, "unpaired_electrons": 1, "carriers": "some trapped elsewhere in the film"}], "unpaired_electrons_tried_in_either_method": [1], "starts": {"HSE06": 2, "r²SCAN": 14}, "largest_force_ev_per_angstrom": 0.038, "relaxed_positions_of_atoms_that_moved_over_0.15_angstrom": {"N26": [4.16, 9.96, 5.21], "N35": [6.54, 3.23, 6.74], "N38": [6.94, 7.06, 7.61], "N44": [5.85, 8.1, 4.19], "Si80": [5.69, 5.06, 4.04], "Si100": [6.48, 7.33, 5.67], "Si108": [6.76, 5.06, 6.94], "F113": [6.14, 3.58, 4.41]}}, {"charge": "−1", "unpaired_electrons": 0, "lowest_of_the_charges_tried_at_fermi_levels": "above 0.44 eV", "formation_energy_in_hse06_ev": -0.22, "formation_energy_in_r2scan_ev": -1.07, "correction_included_in_hse06_ev": 0.12, "bonds_of_the_added_F": "Si at 1.58 Å", "unpaired_electrons_tried_in_either_method": [0], "starts": {"HSE06": 1, "r²SCAN": 10}, "largest_force_ev_per_angstrom": 0.024, "relaxed_positions_of_atoms_that_moved_over_0.15_angstrom": {"N9": [5.29, 2.32, 2.45], "N44": [5.88, 8.05, 4.23], "Si80": [5.68, 5.13, 4.02], "Si100": [6.5, 7.29, 5.78], "F113": [5.98, 3.61, 4.32]}}]}